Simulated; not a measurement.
{"series": "on α-cristobalite SiO₂(101) with 4.9 single silanols per nm²: first M(NEtMe)₄ binds at O–H and loses NEtMe as HNEtMe; and in this step one grafted NEtMe takes a hydrogen from another and leaves as HNEtMe", "what_changes": "the central atom M", "about": "These values are gathered from the members' own records, and the series may have further members that aren't given here. A pair of members is compared in the methods that have both. The methods disagree on it if two put it in opposite orders, each by more than any stated margin, and it's otherwise too close to tell if one is within that margin. Signs are counted likewise. A percentage is null where the mean size is within the margin. Agreement between methods doesn't show that they're right.", "quantities": [{"quantity": "the barrier from the lowest earlier minimum on the surface to the saddle, in eV", "methods_and_checks": [{"for": ["Hf"], "about": "Plane-wave PAW DFT on slabs in the DFT code, with no zero-point terms. A learned potential proposed the structures, r²SCAN+rVV10 converged them, and any other method is a single point on those. This sort of step hasn't been checked against measurements. Where 17 of our saddles' energies from the gas were set against experiments, mostly for small molecules on silicon and metals, r²SCAN+rVV10 was off by 0.38 eV on average (70% of their mean size), and too low in 16. On the same structures the error was 0.30 eV (55%) in rev-vdW-DF2, 0.28 eV (51%) in RPBE. RPBE has no dispersion term, so can put a state that dispersion binds, as it does a large adsorbed molecule, far too high. The methods' agreement is therefore also counted without it."}, {"for": ["V"], "about": "Plane-wave PAW DFT on slabs in the DFT code, with no zero-point terms. A learned potential proposed the structures, r²SCAN+rVV10 converged them, and any other method is a single point on those. This sort of step hasn't been checked against measurements. Where 17 of our saddles' energies from the gas were set against experiments, mostly for small molecules on silicon and metals, r²SCAN+rVV10 was off by 0.38 eV on average (70% of their mean size), and too low in 16. On the same structures the error was 0.30 eV (55%) in rev-vdW-DF2, 0.28 eV (51%) in RPBE. RPBE has no dispersion term, so can put a state that dispersion binds, as it does a large adsorbed molecule, far too high. The methods' agreement is therefore also counted without it. A value “on a cluster” is a hybrid's on the slab, corrected to the named method on a cluster that is cut from it, and so isn't independent of that hybrid's."}], "members": [{"member": "Hf", "note": "Its own record lists a doubt.", "r²SCAN+rVV10": 1.42, "HSE06-D3(BJ)": 1.45, "rev-vdW-DF2": 1.38, "RPBE": 1.52, "ωB97M-V": 1.61}, {"member": "V", "r²SCAN+rVV10": 1.69, "CCSD(T) on a cluster": 1.78, "HSE06-D3(BJ)": 1.73, "rev-vdW-DF2": 1.66, "RPBE": 1.98, "ωB97M-V": 1.8}], "agreement": {"margin": 0.03, "all methods but RPBE and CCSD(T) on a cluster": {"on_each_member's_sign": {"agree": 2, "disagree": 0}, "on_each_pair's_order": {"agree": 1, "disagree": 0}}, "all methods": {"on_each_member's_sign": {"agree": 2, "disagree": 0}, "on_each_pair's_order": {"agree": 1, "disagree": 0}}, "HSE06-D3(BJ) against r²SCAN+rVV10": {"on_each_member's_sign": {"agree": 2, "disagree": 0}, "on_each_pair's_order": {"agree": 1, "disagree": 0}, "mean_difference": 0.035, "mean_absolute_difference_as_percent_of_the_mean_size": 2.3, "mean_absolute_difference_in_changes_between_members_as_percent_of_their_mean_size": 3.7}, "rev-vdW-DF2 against r²SCAN+rVV10": {"on_each_member's_sign": {"agree": 2, "disagree": 0}, "on_each_pair's_order": {"agree": 1, "disagree": 0}, "mean_difference": -0.035, "mean_absolute_difference_as_percent_of_the_mean_size": 2.3, "mean_absolute_difference_in_changes_between_members_as_percent_of_their_mean_size": 3.7}, "ωB97M-V against r²SCAN+rVV10": {"on_each_member's_sign": {"agree": 2, "disagree": 0}, "on_each_pair's_order": {"agree": 1, "disagree": 0}, "mean_difference": 0.15, "mean_absolute_difference_as_percent_of_the_mean_size": 9.6, "mean_absolute_difference_in_changes_between_members_as_percent_of_their_mean_size": 29.6}, "RPBE against r²SCAN+rVV10": {"on_each_member's_sign": {"agree": 2, "disagree": 0}, "on_each_pair's_order": {"agree": 1, "disagree": 0}, "mean_difference": 0.195, "mean_absolute_difference_as_percent_of_the_mean_size": 12.5, "mean_absolute_difference_in_changes_between_members_as_percent_of_their_mean_size": 70.4}}}, {"quantity": "the reaction energy, in eV", "methods_and_checks": [{"for": ["Hf"], "about": "Plane-wave PAW DFT on slabs in the DFT code, with no zero-point terms. A learned potential proposed the structures, r²SCAN+rVV10 converged them, and any other method is a single point on those. This sort of step hasn't been checked against measurements. Where 17 of our saddles' energies from the gas were set against experiments, mostly for small molecules on silicon and metals, r²SCAN+rVV10 was off by 0.38 eV on average (70% of their mean size), and too low in 16. On the same structures the error was 0.30 eV (55%) in rev-vdW-DF2, 0.28 eV (51%) in RPBE. RPBE has no dispersion term, so can put a state that dispersion binds, as it does a large adsorbed molecule, far too high. The methods' agreement is therefore also counted without it."}, {"for": ["V"], "about": "Plane-wave PAW DFT on slabs in the DFT code, with no zero-point terms. A learned potential proposed the structures, r²SCAN+rVV10 converged them, and any other method is a single point on those. This sort of step hasn't been checked against measurements. Where 17 of our saddles' energies from the gas were set against experiments, mostly for small molecules on silicon and metals, r²SCAN+rVV10 was off by 0.38 eV on average (70% of their mean size), and too low in 16. On the same structures the error was 0.30 eV (55%) in rev-vdW-DF2, 0.28 eV (51%) in RPBE. RPBE has no dispersion term, so can put a state that dispersion binds, as it does a large adsorbed molecule, far too high. The methods' agreement is therefore also counted without it. A value “on a cluster” is a hybrid's on the slab, corrected to the named method on a cluster that is cut from it, and so isn't independent of that hybrid's."}], "members": [{"member": "Hf", "note": "Its own record lists a doubt.", "r²SCAN+rVV10": 2.39, "HSE06-D3(BJ)": 2.28, "rev-vdW-DF2": 2.24, "RPBE": 1.17, "ωB97M-V": 2.44}, {"member": "V", "r²SCAN+rVV10": 1.65, "HSE06-D3(BJ)": 1.53, "rev-vdW-DF2": 1.64, "RPBE": 0.93, "ωB97M-V": 1.44}], "agreement": {"margin": 0.03, "all methods but RPBE": {"on_each_member's_sign": {"agree": 2, "disagree": 0}, "on_each_pair's_order": {"agree": 1, "disagree": 0}}, "all methods": {"on_each_member's_sign": {"agree": 2, "disagree": 0}, "on_each_pair's_order": {"agree": 1, "disagree": 0}}, "HSE06-D3(BJ) against r²SCAN+rVV10": {"on_each_member's_sign": {"agree": 2, "disagree": 0}, "on_each_pair's_order": {"agree": 1, "disagree": 0}, "mean_difference": -0.115, "mean_absolute_difference_as_percent_of_the_mean_size": 5.7, "mean_absolute_difference_in_changes_between_members_as_percent_of_their_mean_size": 1.4}, "rev-vdW-DF2 against r²SCAN+rVV10": {"on_each_member's_sign": {"agree": 2, "disagree": 0}, "on_each_pair's_order": {"agree": 1, "disagree": 0}, "mean_difference": -0.08, "mean_absolute_difference_as_percent_of_the_mean_size": 4.0, "mean_absolute_difference_in_changes_between_members_as_percent_of_their_mean_size": 18.9}, "ωB97M-V against r²SCAN+rVV10": {"on_each_member's_sign": {"agree": 2, "disagree": 0}, "on_each_pair's_order": {"agree": 1, "disagree": 0}, "mean_difference": -0.08, "mean_absolute_difference_as_percent_of_the_mean_size": 6.4, "mean_absolute_difference_in_changes_between_members_as_percent_of_their_mean_size": 35.1}, "RPBE against r²SCAN+rVV10": {"on_each_member's_sign": {"agree": 2, "disagree": 0}, "on_each_pair's_order": {"agree": 1, "disagree": 0}, "mean_difference": -0.97, "mean_absolute_difference_as_percent_of_the_mean_size": 48.0, "mean_absolute_difference_in_changes_between_members_as_percent_of_their_mean_size": 67.6}}}]}